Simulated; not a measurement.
{"formula": "Np2I8Br", "space_group": "P1", "property": "Bader charges", "method": {"name": "r²SCAN+rVV10, with Bader's analysis of the density", "program": "our DFT code", "known_error": "In our tests on over 100 crystals, our DFT code's and VASP's mean charges of an element differed by 0.01 e in the median, and by about 0.3 e at most, in perchlorates, where our DFT code's match a calculation with all the electrons."}, "notes": ["Sites are numbered by element in the order of the structure's list, and are given only where an element's atoms differ by 0.05 e or more.", "A Bader charge is not an oxidation state: in a salt it's usually smaller, and in an alloy it also counts how the atoms share the space.", "Our own script averages the atoms' charges, and gives any maximum of the density on a bond between two like atoms of a non-metal or metalloid to those atoms.", "The values leave out spin–orbit coupling.", "The remaining notes are on the crystal's structure and ground state.", "A partly filled 5f shell has several states in r²SCAN, and a calculation can end in one that is up to 0.1 eV per atom above the lowest, with another gap and another ranking of the magnetic orders. An order of the 5f electrons can distort a crystal far more here than it really does: in our tests it strained a cubic one by 3.5%.", "The ground state's moments on neptunium are the spins alone, without the orbital moments that spin–orbit coupling brings. The real moments on neptunium, and their order, may be quite different, or they may vanish.", "r²SCAN puts the filled 5f levels of neptunium too high and the empty ones too low, so the real gap may be much wider than r²SCAN's, as it was by 1.5 to 2 eV in our tests of three dioxides.", "r²SCAN+rVV10 can choose the wrong magnetic order, or give one to a crystal that really has none."], "structure": {"cell": {"a": 7.099, "b": 8.026, "c": 8.626, "alpha": 69.47, "beta": 78.36, "gamma": 81.31}, "sites": [["Np", "1a", 0, 0, 0], ["Np", "1a", 0.0056, 0.4146, 0.4301], ["I", "1a", 0.1489, 0.3685, 0.7601], ["I", "1a", 0.1947, 0.7602, 0.3241], ["I", "1a", 0.343, 0.8314, 0.8488], ["I", "1a", 0.4268, 0.2475, 0.391], ["I", "1a", 0.5833, 0.1758, 0.0377], ["I", "1a", 0.6596, 0.5808, 0.5814], ["I", "1a", 0.8017, 0.6642, 0.1058], ["I", "1a", 0.8574, 0.0478, 0.6682], ["Br", "1a", 0.0065, 0.214, 0.2115]], "relaxed_in": "r²SCAN+rVV10", "starting_structure": "a calculated one from the Alexandria database"}, "values": {"mean_charges_e": {"Np": 1.92, "I": -0.4, "Br": -0.63}, "charges_of_unlike_sites_e": {"I1": -0.44, "I2": -0.48, "I3": -0.43, "I4": -0.25, "I5": -0.24, "I6": -0.43, "I7": -0.48, "I8": -0.45}, "mean_basin_volumes_Å3": {"Np": 21.3, "I": 46.4, "Br": 33.1}}, "ground_state": {"method": "r²SCAN+rVV10", "program": "our DFT code", "energy_above_hull_meV_per_atom": 111, "magnetic_order": "ferrimagnetic"}, "notes_on_the_results": {"notes": ["The remaining notes are on the crystal's structure and ground state.", "The crystal's relaxation began in space group C2/m with 11 atoms in the primitive cell, and didn't keep that symmetry."]}, "run_times": {"this_property": ["Our DFT code, r²SCAN+rVV10 single point with Bader charges, with its SCF unconverged (22 atoms, 48 k-points, spin-polarised): 24 min on 16 vCPUs (Intel Xeon).", "Our DFT code, r²SCAN+rVV10 single point with Bader charges (22 atoms, 48 k-points, spin-polarised): 21 min on 32 vCPUs (Intel Xeon).", "Together these used 18 vCPU-hours."]}}